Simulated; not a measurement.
{"formula": "CeRu2B2", "space_group": "Fddd", "property": "surface energy and work function", "of": {"face": "(0 1 0)", "termination": "B, with CeRu2 at 0.61 Å beneath it as cut"}, "method": {"name": "r²SCAN on a slab", "program": "dft", "known_error": "In our r²SCAN tests on four faces of Fe and Ni, work functions were 0.25 to 1.0 eV too low, and Fe's mean surface energy matched measurement; other magnets' are untested."}, "notes": ["The slab was started in the crystal's magnetic order, and no other was tried at the face.", "Its f electrons can settle in other orbitals than the crystal's, which isn't checked directly. In our tests that moved a metal's surface energy by about 0.1 J/m², and made an oxide's far too high.", "The surface stress is rough: in our test on one face of a metal, it went from 0.8 to 1.9 N/m with the mesh and the thickness.", "The moments are sizes, for each element's outermost atoms, however deep those lie. Each is within a sphere whose radius is about 0.4 of its atom's shortest bond, so a change in that bond at the face changes the value by that alone.", "The slab is bare and stoichiometric. A learned potential (PET-OMat) chose its cut and starting positions, from which r²SCAN relaxed it. A reconstruction may have been missed, and no other thickness was tried.", "The remaining notes are on the crystal's structure and ground state.", "r²SCAN leaves the 4f electron of trivalent Ce at the Fermi level, which can make an insulator a metal. A partly filled 4f shell has several states in r²SCAN, and a calculation can end in one that is up to 0.1 eV per atom above the lowest.", "r²SCAN can give a metal moments that are too large, or that the real one lacks, and can choose the wrong order."], "caution": "Some of these results are doubtful; see the notes after them.", "structure": {"origin_choice": 2, "cell": {"a": 6.52, "b": 8.995, "c": 10.015}, "sites": [["Ce", "8a", 0.125, 0.125, 0.125], ["Ru", "16g", 0.125, 0.125, 0.4876], ["B", "16f", 0.125, 0.4432, 0.125]], "relaxed_in": "r²SCAN", "starting_structure": "a measured one from the Crystallography Open Database", "slab": {"atoms": 40, "thickness_A": 18.0, "surface_cell": {"a": 5.97, "b": 5.98, "gamma": 66.1}}}, "values": {"surface_energy_J_per_m2": 2.09, "work_function_eV": 3.89, "tensile_surface_stress_averaged_over_directions_N_per_m": 2.2, "outer_atoms_move_out_from_slab_middle_A": {"B": -0.25}, "moment_within_spheres_of_topmost_atoms_μB": {"Ce": 0.96}, "their_moment_within_spheres_in_the_crystal_μB": {"Ce": 0.65}}, "ground_state": {"method": "r²SCAN", "program": "dft", "energy_above_hull_meV_per_atom": 0, "magnetic_order": "antiferromagnetic"}, "notes_on_the_results": {"notes": ["Those differ slightly, which adds to the error of any difference between the runs, and can by itself fail a check.", "The cut breaks 12.3 Ce–Ru (2.99 to 3.00 Å), 12.3 Ru–B (2.14 Å), 6.1 Ce–B (2.86 Å), 6.1 Ce–Ce (3.73 Å) and 6.1 Ru–Ru (2.79 Å) bonds per nm², for the two new faces together.", "The remaining notes are on the crystal's structure and ground state.", "The crystal's relaxation began in space group F222 with 10 atoms in the primitive cell, and ended within 0.03 Å of the higher symmetry of space group Fddd."]}, "run_times": {"this_property": ["The learned potential PET-OMat, first guess at the structure, which DFT may not use (20 atoms): 18 s on 4 vCPUs (Intel Xeon).", "The learned potential PET-OMat, screening and relaxations of candidate slabs, 4 runs: from 53 s (at most 96 atoms, 1 face) to 4.2 min (at most 96 atoms, 10 faces) on 16 vCPUs, summing to 8.1 min.", "r²SCAN relaxation in a fixed cell, 2 runs (60 atoms, spin-polarised, cell with vacuum): 18 min (30 k-points, 8 steps) and 21 min (28 k-points, 6 steps) on 16 vCPUs (Intel Xeon).", "r²SCAN single point (60 atoms, 60 k-points, spin-polarised, cell with vacuum): 31 s on one H100 GPU.", "r²SCAN single point, 4 runs (spin-polarised): from 3.6 min (20 atoms, 800 k-points) to 21 min (60 atoms, 63 k-points, cell with vacuum) on 16 vCPUs (Intel Xeon), summing to 38 min.", "r²SCAN relaxation in a fixed cell (40 atoms, 49 k-points, spin-polarised, cell with vacuum, 5 steps): 72 min on 16 vCPUs (Intel Xeon).", "r²SCAN single point (40 atoms, 100 k-points, spin-polarised, cell with vacuum): 66 min on 16 vCPUs (Intel Xeon).", "Together these used 60 vCPU-hours and 31 s of an H100.", "These runs were for 3 cuts of its faces together."]}}